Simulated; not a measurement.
{"formula": "Ag2Au6Zn3", "space_group": "C2/m", "property": "electric field gradients and quadrupole couplings", "method": {"name": "r²SCAN", "program": "dft", "known_error": "These runs use's own PAW data, which differ from the ground state's."}, "notes": ["The gradients are for atoms at rest. Vzz is the tensor's principal value of largest size. A coupling is the size of eQVzz/h, for the isotope's tabulated quadrupole moment Q (Stone, IAEA, INDC(NDS)-0833, 2021). A site's number counts its element's sites in the structure's order.", "Spin–orbit coupling is left out, which can move the gradients at and beside Au. In our tests it moved some heavy elements' by next to nothing, and Bi's in Bi₂Se₃ by over half."], "caution": "Some of these results are doubtful; see the notes after them.", "structure": {"cell": {"a": 9.6, "b": 3.656, "c": 10.772, "beta": 106}, "sites": [["Ag", "4i", 0.1929, 0, 0.2775], ["Au", "4i", 0.2927, 0, 0.9162], ["Au", "4i", 0.372, 0, 0.5433], ["Au", "4i", 0.4523, 0, 0.1875], ["Zn", "2a", 0, 0, 0], ["Zn", "4i", 0.0879, 0, 0.636]], "relaxed_in": "r²SCAN", "starting_structure": "a calculated one from the Alexandria database"}, "values": {"sites": {"Ag": {"Vzz_1e21_V_per_m2": -2.59, "asymmetry": 0.59}, "Au1": {"Vzz_1e21_V_per_m2": -5.41, "asymmetry": 0.03, "Vzz_axis": "at 88° to its shortest bond (to Zn)", "isotope": "197Au", "quadrupole_coupling_size_MHz": 71.5, "highest_NQR_line_MHz": 35.8}, "Au2": {"Vzz_1e21_V_per_m2": 8.43, "asymmetry": 0.42, "Vzz_axis": "along b", "isotope": "197Au", "quadrupole_coupling_size_MHz": 112, "highest_NQR_line_MHz": 57.4}, "Au3": {"Vzz_1e21_V_per_m2": 11.7, "asymmetry": 0.83, "Vzz_axis": "along b", "isotope": "197Au", "quadrupole_coupling_size_MHz": 154, "highest_NQR_line_MHz": 85.7}, "Zn1": {"Vzz_1e21_V_per_m2": 3.09, "asymmetry": 0.22, "isotope": "67Zn", "quadrupole_coupling_size_MHz": 9.11, "highest_NQR_line_MHz": 2.71}, "Zn2": {"Vzz_1e21_V_per_m2": -1.4, "asymmetry": 0.57, "isotope": "67Zn", "quadrupole_coupling_size_MHz": 4.13, "highest_NQR_line_MHz": 1.17}}}, "ground_state": {"method": "r²SCAN", "program": "dft", "energy_above_hull_meV_per_atom": 26, "magnetic_order": "none"}, "notes_on_the_results": {"notes": ["At Au1, a coarser mesh of k-points changes the gradient by 5%.", "At Au2, a coarser mesh of k-points changes the gradient by 5%.", "By Löwdin's projections in the DFT code, Au1's d orbitals hold 9.78 electrons, and dxy + dx²−y² − (dxz + dyz)/2 − dz² is −0.01, with z along the axis of Vzz; Au2's d orbitals hold 9.79 electrons, and dxy + dx²−y² − (dxz + dyz)/2 − dz² is 0.00, with z along the axis of Vzz; Au3's d orbitals hold 9.80 electrons, and dxy + dx²−y² − (dxz + dyz)/2 − dz² is −0.01, with z along the axis of Vzz. These counts move charge from anions to cations, so they compare only between sites with like neighbours, and to about 0.03 electron. A positive imbalance makes Vzz more positive, but uneven p orbitals, which aren't counted, often outweigh it.", "The gradient at Au1, Au2 and Au3 is less sure than the known error says. Those of linear gold(I) were 11 to 38% too small, and those of square-planar gold(III) up to 1.9 mm/s off, most of all where the measured one is near zero.", "At Ag, Zn1 and Zn2, a coarser mesh of k-points may change the gradient by up to a quarter, or by 0.04 × 10²¹ V/m² where it is small.", "Where the asymmetry is near 1, Vzz's sign and axis say little."]}, "run_times": {"this_property": ["r²SCAN single point with electric field gradients (11 atoms, 1,080 k-points): 20 s on 16 vCPUs (Intel Xeon).", "r²SCAN single point with electric field gradients on a coarser k-mesh as a check (11 atoms, 540 k-points): 52 s on 4 vCPUs (Intel Xeon).", "r²SCAN single point (11 atoms, 540 k-points): 25 s on 16 vCPUs (AMD EPYC).", "Together these used 15 vCPU-minutes."]}}